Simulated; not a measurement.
{"formula": "LiCeIn2Cl6", "space_group": "C2/m", "property": "orbital make-up of the electronic states", "method": {"name": "r²SCAN+U (U = 1 eV on Ce), with Löwdin's projections of the states", "program": "dft", "known_error": "We haven't tested it with a U on an f shell, and without a U another choice of orbitals often changes a share by 10 to 60% of itself, and typically moves a centre by 0.1 eV, or by 0.3 for an early metal's d and 0.7 for a metal's p."}, "notes": ["The DFT code projects the states on free atoms' orbitals, made orthogonal by Löwdin's method, and our own script averages over energy, so counts and shares are approximate.", "A shell's centre is the mean energy of the middle 80% of its filled states, over all its element's atoms, and its marks are the means around their 10% and 90% points. Its count includes its share of the bonds, so a formally empty shell has one too.", "Energies are from the valence-band top, and states are counted down to −12 eV, or −17 for Ce 5d, In 5s, In 5p and Cl 3p. A shell may have gaps between its marks, so its centre is a mean and needn't be a level. Weight in a distant band can pull a mark far out, and the centre too.", "The U lowers the filled states of the shell that it acts on and raises the empty ones, so these figures depend on its size.", "The shares of the highest filled and the lowest empty state are means over any states that are degenerate with them. Those within 0.3 eV can differ, since a flatter band nearby can outweigh that state.", "The rest of the states lies in shells that aren't named, such as most elements' outer s, or in no orbital, as between the atoms. Most metals' empty p shells aren't projected on, so their neighbours' counts and shares take in part of that weight.", "The d shell of Ce is wide enough to take in part of the neighbours' states, so its weight in the filled states can be too high.", "These states are calculated without spin–orbit coupling, which would split Ce 4f and In 5p.", "The remaining notes are on the crystal's structure and ground state.", "In our tests on UO₂, CeO₂ and CeF₃, the gap in r²SCAN+U was about 1 to 3 eV too narrow (against the measured gaps in Chen and Kaltsoyannis, J. Phys. Chem. C 126, 11426, 2022; Lukens et al., Chemical Science, 2023; and Itoh et al., Journal of Luminescence, 2009).", "r²SCAN+U can choose the wrong magnetic order, or give one to a crystal that really has none."], "caution": "The crystal's structure or ground state is in some doubt; see the notes after the results.", "structure": {"cell": {"a": 12.562, "b": 7.315, "c": 7.562, "beta": 125.35}, "sites": [["Li", "2a", 0, 0, 0], ["Ce", "2d", 0, 0.5, 0.5], ["In", "4i", 0.2615, 0, 0.7887], ["Cl", "4i", 0.2393, 0, 0.3264], ["Cl", "8j", 0.0531, 0.2451, 0.8119]], "relaxed_in": "r²SCAN+U (U = 1 eV on Ce)", "starting_structure": "a calculated one from the Alexandria database"}, "values": {"filled_shells": {"Ce 5d": {"electrons_per_atom": 1.6, "centre_eV": null, "lower_mark_eV": null, "upper_mark_eV": -2.7}, "Ce 4f": {"electrons_per_atom": 1.2, "centre_eV": -0.23, "lower_mark_eV": -2.6, "upper_mark_eV": 0.0}, "In 5s": {"electrons_per_atom": 1.9, "centre_eV": -2.63, "lower_mark_eV": -4.8, "upper_mark_eV": -1.1}, "In 5p": {"electrons_per_atom": 0.6, "centre_eV": null, "lower_mark_eV": null, "upper_mark_eV": -2.5}, "Cl 3p": {"electrons_per_atom": 5.5, "centre_eV": -3.1, "lower_mark_eV": -4.3, "upper_mark_eV": -2.1}}, "shares_within_0.3_eV_of_the_valence_band_top_percent": {"Ce 4f": 99}, "shares_within_0.3_eV_of_the_conduction_band_bottom_percent": {"Ce 4f": 95, "Cl 3p": 3, "In 5p": 1, "the rest": 1}, "shares_of_the_highest_filled_state_percent": {"Ce 4f": 99, "In 5s": 1}, "shares_of_the_lowest_empty_state_percent": {"Ce 4f": 96, "Cl 3p": 2, "the rest": 1}, "other_spins_edge_below_the_valence_band_top_eV": 0.92, "other_spins_edge_above_the_conduction_band_bottom_eV": 0.38, "top_and_bottom_have_opposite_spins": false}, "ground_state": {"method": "r²SCAN+U", "program": "dft", "energy_above_hull_meV_per_atom": 44, "magnetic_order": "ferromagnetic", "kind_of_order_is_decided_in_this_method": false}, "notes_on_the_results": {"notes": ["Part of Ce 5d lies far down, among the s bands, which pull its lower mark down to −15.3 eV, and can pull its centre too, which comes out at −5.27 eV, so neither is given as a value.", "Part of In 5p lies far down, among the s bands, which pull its lower mark down to −15.1 eV, and can pull its centre too, which comes out at −4.79 eV, so neither is given as a value.", "The remaining notes are on the crystal's structure and ground state.", "The magnetic order is undecided, since the lowest states are too close to rank with confidence. The spins lie 7.3 Å or more apart and hardly couple, so they would be paramagnetic at all but the lowest temperatures.", "The electrons with a U may settle in several states, and this is the lowest that a search found in this cell."]}, "run_times": {"this_property": ["r²SCAN+U single point with density of states (10 atoms, 5×5×5 k-mesh, 11×11×11 k-mesh for the density of states, spin-polarised): 2.3 min on 16 vCPUs (Intel Xeon)."]}}